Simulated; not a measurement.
{"formula": "Ge3Si13", "space_group": "P1", "property": "point defect", "of": {"defect": "Ga on Ge's site", "site": ["Ge", "1a", 0.5001, 0.8155, 0.062]}, "method": {"name": "HSE06 supercell at one k-point, with the atoms held where r²SCAN left them after a search in PBEsol, and corrected for its size", "program": "VASP 6.6.1, with our DFT code for the band gap and the permittivities, and pydefect 0.10.1 for the correction"}, "notes": ["Only the nearest neighbours are listed, so longer bonds may be left out."], "caution": "Some of these results are doubtful; see the notes after them.", "structure": {"cell": {"a": 6.714, "b": 10.254, "c": 10.255, "alpha": 81.78, "beta": 70.9, "gamma": 83.74}, "sites": [["Ge", "1a", 0, 0, 0], ["Ge", "1a", 0.0008, 0.3736, 0.8759], ["Ge", "1a", 0.3724, 0.6059, 0.046], ["Ge", "1a", 0.5001, 0.8155, 0.062], ["Ge", "1a", 0.8728, 0.6735, 0.3581], ["Ge", "1a", 0.8739, 0.5506, 0.7305], ["Si", "1a", 0.0004, 0.2499, 0.2506], ["Si", "1a", -0.0003, 0.8787, 0.3754], ["Si", "1a", 0.0002, 0.755, 0.7478], ["Si", "1a", 0.0025, 0.498, 0.4966], ["Si", "1a", 0.3723, 0.8614, 0.2995], ["Si", "1a", 0.3725, 0.7369, 0.6708], ["Si", "1a", 0.3736, 0.1109, 0.5464], ["Si", "1a", 0.3746, 0.2329, 0.1717], ["Si", "1a", 0.3747, 0.4839, 0.4215], ["Si", "1a", 0.378, 0.9884, 0.9176], ["Si", "1a", 0.3794, 0.3597, 0.7941], ["Si", "1a", 0.4931, 0.6882, 0.4384], ["Si", "1a", 0.4962, 0.5636, 0.8082], ["Si", "1a", 0.499, 0.0631, 0.3134], ["Si", "1a", 0.5004, 0.1896, 0.9363], ["Si", "1a", 0.5008, 0.3127, 0.5613], ["Si", "1a", 0.5001, 0.4338, 0.1894], ["Si", "1a", 0.5002, 0.9393, 0.6854], ["Si", "1a", 0.8718, 0.1713, 0.857], ["Si", "1a", 0.8725, 0.0487, 0.2369], ["Si", "1a", 0.8722, 0.4203, 0.1126], ["Si", "1a", 0.8748, 0.2968, 0.4835], ["Si", "1a", 0.8739, 0.9249, 0.6084], ["Si", "1a", 0.8776, 0.7947, 0.982], ["Si", "1a", 0.9948, 0.6234, 0.1228], ["Si", "1a", 0.9994, 0.1264, 0.6239]], "relaxed_in": "r²SCAN", "starting_structure": "a calculated one from the Open Quantum Materials Database"}, "values": {"host_band_gap_eV": 1.1, "stable_charges": [0, -1], "transition_levels": [{"charges": "0/-1", "above_valence_band_eV": null, "below_conduction_band_eV": null}]}, "ground_state": {"method": "r²SCAN", "program": "our DFT code", "energy_above_hull_meV_per_atom": 5, "magnetic_order": "none"}, "notes_on_the_results": {"notes": ["Charges from +1 to −1 were calculated, in a supercell of 64 atoms whose images lie 10.3 Å apart. There, at one mean-value k-point, away from Γ, VASP relaxed ten defect structures with PBEsol, and then, with r²SCAN, the best at each charge that the defect held. A relaxation stops, often at its first step in the second functional, once it is predicted to gain under 4 meV more in the first or 8 meV in the second, and that gain is counted. One that runs out of steps may have up to 50 meV left. The size correction (after Kumagai and Oba) uses a static permittivity of 12.2. Of three sites it is on the one that is lowest at a charge of −1, by 0.02 and 0.06 eV in PBEsol. Its other charges were started only there, and on another site its levels may differ. Of the six sites that Ge has, only three were calculated.", "VASP then ran HSE06 on two of the defect's structures and on the perfect cell, with the atoms held. Those are the states that were stable in r²SCAN or might become so, and the hybrid hasn't tested any other charge. The valence-band top is the perfect cell's highest level, moved by r²SCAN's step from its k-point to the true top, and the gap of 1.1 eV is HSE06's by our DFT code.", "A carrier is widely spread in the hybrid. In so small a cell its exchange with itself and the size correction then make its level too deep, so that isn't settled. In our tests such acceptors came out 0.15 to 0.35 eV deeper than measured.", "As the Fermi level rises through the gap, the defect's charge goes from 0 to −1. (0/−1) isn't settled, and came out 0.10 eV above the valence-band top and 1.01 eV below the conduction-band bottom. No positive state was found to be stable in the gap.", "Counting from the valence-band top, the study from r²SCAN's energies, in the same gap, has (0/−1) shallow, about 0.03 eV from the valence-band top by a hydrogen-like model.", "At a charge of −1, it has 3 Si at 2.39 Å and 1 Ge at 2.42 Å, where Ge had 3 Si at 2.40 Å and 1 Ge at 2.45 Å. At a charge of 0, with one unpaired electron, it has 3 Si at 2.38 to 2.42 Å and 1 Ge at 2.44 Å, where Ge had 3 Si at 2.40 Å and 1 Ge at 2.45 Å.", "At a charge of 0 a carrier has a wide orbital, which in so small a cell gains up to 0.10 eV too much by exchange with itself, so it may be bound that much less.", "The remaining notes are on the crystal's structure and ground state.", "At its size, the gap in r²SCAN is typically 20 to 40% too narrow, by our tests, and can be under half the real one."], "on_the_method": {"known_error": "Only two deep acceptors' levels were checked, which were 0.06 and 0.13 eV deeper than measured."}}, "run_times": {"this_property": ["Our DFT code, r²SCAN single point (32 atoms, 18 k-points): 2.0 min on 4 vCPUs (AMD EPYC 7R43).", "Our DFT code, HSE06 single point with band energies (32 atoms, 18 k-points, bands at 7 k-points): 9.7 min on 32 vCPUs (AMD EPYC).", "Our DFT code, r²SCAN single point with band energies (32 atoms, 40 k-points, bands at 4 k-points): 44 s on 4 vCPUs (AMD EPYC 9R45).", "Our DFT code, r²SCAN DFPT Γ-point phonons, permittivity and Born charges with their ground state (32 atoms, 40 k-points, 105-point k-mesh for the density and further k-points of its own for the field's response): 8.2 min on 16 vCPUs (AMD EPYC).", "pydefect, finite-size charge corrections, 10 runs: 2 s each on 4 vCPUs, summing to 20 s.", "Its runs, timed or not, include those on the perfect crystal, and the semilocal search for the defect's structures."]}}